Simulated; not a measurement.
{"formula": "BiB2O4F", "space_group": "P3_2", "property": "surface energy and band edges", "of": {"face": "(1 0 -1 0)", "terminations": ["O, with BiF (out of BiF2) at 0.92 Å and B at 1.13 Å beneath it as cut", "F (out of BiF2), with O at 0.78 Å and Bi at 1.06 Å beneath it as cut"]}, "method": {"name": "r²SCAN on a slab, with HSE06 for the band edges that are marked so", "program": "dft", "known_error": "In our tests on ten faces, ionisation energies were on average 0.4 eV off in HSE06 and 0.8 in r²SCAN, and up to 1.1 and 1.7 too low (MgO), and seven faces' affinities 0.3 and 0.4 eV off on average, and up to 0.9 and 1.2; the surface energy is untested."}, "notes": ["The band edges are the crystal's own, and leave out the face's states in the gap, which either side may hold.", "The cut isn't flat, but goes round some atoms.", "The cut breaks 9.2 Bi–O (2.19 to 2.47 Å) bonds per nm², besides 4.6 Bi–F (2.79 Å) and 4.6 Bi–O (2.90 Å) contacts, for the two new faces together.", "The slab's two sides differ, so its energy and stress are their means, and any pair of numbers is in the order of the terminations.", "The slab is bare and stoichiometric. A learned potential (PET-OMat) chose its cut and starting positions, from which r²SCAN relaxed it, with its middle held. A reconstruction may have been missed.", "The remaining notes are on the crystal's structure and ground state.", "With spin–orbit coupling a gap in r²SCAN is usually too narrow, so it needn't be nearer the real one than the gap without."], "caution": "Some of these results are doubtful; see the notes after them.", "values": {"mean_surface_energy_J_per_m2": 0.8, "ionisation_energy_eV": [7.71, 7.88], "electron_affinity_eV": [2.74, 2.91], "ionisation_energy_hse06_eV": [8.43, 8.61], "electron_affinity_hse06_eV": [2.48, 2.66], "filled_surface_states_above_valence_top_eV": 0.72, "empty_surface_states_below_conduction_bottom_eV": 1.26, "mean_tensile_surface_stress_averaged_over_directions_N_per_m": 1.4, "outer_atoms_move_out_from_slab_middle_A": [{"O": -0.64}, {"F": -0.08}]}, "structure": {"cell": {"a": 6.722, "c": 6.47}, "sites": [["Bi", "3a", 0.0393, 0.4331, 0], ["B", "3a", 0.017, 0.3965, 0.4506], ["B", "3a", 0.0237, 0.9035, 0.0018], ["O", "3a", 0.0375, 0.0946, 0.886], ["O", "3a", 0.149, 0.5914, 0.3149], ["O", "3a", 0.1529, 0.3528, 0.6007], ["O", "3a", 0.3108, 0.1089, 0.6404], ["F", "3a", 0.5763, 0.1445, 0.9025]], "relaxed_in": "r²SCAN", "starting_structure": "a measured one from the Crystallography Open Database", "slab": {"atoms": 72, "thickness_A": 17.5, "surface_cell": {"a": 6.47, "b": 6.72, "gamma": 90.0}}}, "ground_state": {"method": "r²SCAN", "program": "dft", "energy_above_hull_meV_per_atom": 0, "magnetic_order": "none"}, "notes_on_the_results": {"notes": ["Relaxing moves O atoms by up to 1.4 Å, so the values are of a face that has rearranged, and may no longer end as it was cut.", "The values leave out spin–orbit coupling, which takes the crystal's gap from 4.97 to 4.06 eV, and can move both band edges.", "Another cut of this face, which the learned potential puts about as low or lower, wasn't calculated to the end or failed a check.", "The remaining notes are on the crystal's structure and ground state.", "Without spin–orbit coupling, a wide gap in r²SCAN of an oxide of Bi is typically within about 10% of the measured edge of absorption."]}, "run_times": {"this_property": ["The learned potential PET-OMat, first guess at the structure, which DFT may not use (24 atoms): 12 s on 4 vCPUs (AMD EPYC).", "The learned potential PET-OMat, screening and relaxations of candidate slabs, 4 runs: from 4.3 min (at most 200 atoms, 1 face) to 8.5 min (at most 128 atoms, 12 faces) on 16 vCPUs, summing to 24 min.", "r²SCAN single point, 16 runs: from 8 s (48 atoms, 24 k-points) to 5.4 min (144 atoms, 45 k-points, cell with vacuum) on 16 vCPUs, summing to 18 min.", "r²SCAN single point, 3 runs: from 31 s (24 atoms, 81 k-points) to 36 s (24 atoms, 60 k-points) on 4 vCPUs (Intel Xeon), summing to 99 s.", "r²SCAN relaxation in a fixed cell, 6 runs (cell with vacuum): from 26 s (48 atoms, 9 k-points, 7 steps) to 78 s (144 atoms, 6 k-points, 8 steps) on 16 vCPUs (AMD EPYC), summing to 4.7 min.", "r²SCAN single point with band energies, 3 runs (cell with vacuum): from 51 s (72 atoms, 12 k-points, bands at 20 k-points) to 1.9 min (144 atoms, 6 k-points, bands at 17 k-points) on 16 vCPUs (AMD EPYC), summing to 4.6 min.", "r²SCAN single point with band energies, 2 runs (24 atoms, bands at 1 k-point): 20 s (3×3×3 k-mesh) and 26 s (36 k-points) on 4 vCPUs (Intel Xeon).", "HSE06 single point with band energies (24 atoms, 3×3×3 k-mesh, bands at 4 k-points): 20 s on 16 vCPUs (AMD EPYC).", "HSE06 single point, 3 runs (4 k-points, cell with vacuum): from 30 s (48 atoms) to 1.8 min (96 atoms) on 16 vCPUs (AMD EPYC), summing to 4.0 min.", "Together these used 15 vCPU-hours.", "These runs were for 4 cuts of its faces together."]}}